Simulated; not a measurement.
{"formula": "LiGaCl3", "space_group": "Pnma", "property": "orbital make-up of the electronic states", "method": {"name": "r²SCAN, with Löwdin's projections of the states", "program": "our DFT code", "known_error": "In our tests on 61 crystals, our DFT code and VASP agreed within 0.05 eV on a centre and 1 point on a share nine times in ten, but another choice of orbitals often changes a share by 10 to 60% of itself, and typically moves a centre by 0.1 eV, or by 0.3 for an early metal's d and 0.7 for a metal's p."}, "notes": ["Our DFT code projects the states on free atoms' orbitals, made orthogonal by Löwdin's method, and our own script averages over energy, so counts and shares are approximate.", "A shell's centre is the mean energy of the middle 80% of its filled states, over all its element's atoms, and its marks are the means around their 10% and 90% points. Its count includes its share of the bonds, so a formally empty shell has one too.", "Energies are from the valence-band top, and states are counted down to −17 eV. A shell may have gaps between its marks, so its centre is a mean and needn't be a level. Weight in a distant band can pull a mark far out, and the centre too.", "The shares of the highest filled and the lowest empty state are means over any states that are degenerate with them. Those within 0.3 eV can differ, since a flatter band nearby can outweigh that state.", "The rest of the states lies in shells that aren't named, such as most elements' outer s, or in no orbital, as between the atoms. Most metals' empty p shells aren't projected on, so their neighbours' counts and shares take in part of that weight.", "The remaining notes are on the crystal's structure and ground state.", "The gap of a halide in r²SCAN is typically 25 to 35% too narrow, by our tests."], "structure": {"cell": {"a": 15.115, "b": 9.711, "c": 6.147}, "sites": [["Li", "8d", 0.1309, 0.0109, 0.1154], ["Ga", "4c", 0.0062, 0.25, 0.5484], ["Ga", "4c", 0.358, 0.25, 0.0857], ["Cl", "4c", 0.1122, 0.25, 0.2922], ["Cl", "4c", 0.3437, 0.25, 0.448], ["Cl", "8d", 0.0324, 0.0666, 0.7649], ["Cl", "8d", 0.2205, 0.5719, 0.4524]], "relaxed_in": "r²SCAN", "starting_structure": "a measured one from the Crystallography Open Database"}, "values": {"filled_shells": {"Ga 4s": {"electrons_per_atom": 1.0, "centre_eV": -6.0, "lower_mark_eV": -14.2, "upper_mark_eV": -0.5}, "Ga 4p": {"electrons_per_atom": 1.6, "centre_eV": null, "lower_mark_eV": null, "upper_mark_eV": -0.4}, "Cl 3p": {"electrons_per_atom": 5.5, "centre_eV": -2.21, "lower_mark_eV": -4.1, "upper_mark_eV": -1.0}}, "shares_within_0.3_eV_of_the_valence_band_top_percent": {"Cl 3p": 58, "Ga 4p": 23, "Ga 4s": 15, "the rest": 4}, "shares_within_0.3_eV_of_the_conduction_band_bottom_percent": {"Ga 4s": 49, "Cl 3p": 29, "Ga 4p": 7, "the rest": 14}, "shares_of_the_highest_filled_state_percent": {"Cl 3p": 63, "Ga 4p": 21, "Ga 4s": 14, "the rest": 2}, "shares_of_the_lowest_empty_state_percent": {"Ga 4s": 48, "Cl 3p": 28, "Ga 4p": 10, "the rest": 14}}, "ground_state": {"method": "r²SCAN", "program": "our DFT code", "energy_above_hull_meV_per_atom": 0, "magnetic_order": "none"}, "notes_on_the_results": {"notes": ["Part of Ga 4p lies far down, among the s bands, which pull its lower mark down to −15.0 eV, and can pull its centre too, which comes out at −5.48 eV, so neither is given as a value."]}, "run_times": {"this_property": ["Our DFT code, r²SCAN single point with density of states (40 atoms, 36 k-points, 216-point k-mesh for the density of states): 99 s on 16 vCPUs (AMD EPYC)."]}}